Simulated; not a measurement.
{"formula": "Cs2TlBiCl6", "space_group": "P2_1/c", "property": "Bader charges", "method": {"name": "r²SCAN+rVV10, with Bader's analysis of the density", "program": "our DFT code", "known_error": "In our tests on over 100 crystals, our DFT code's and VASP's mean charges of an element differed by 0.01 e in the median, and by about 0.3 e at most, in perchlorates, where our DFT code's match a calculation with all the electrons."}, "notes": ["A Bader charge is not an oxidation state: in a salt it's usually smaller, and in an alloy it also counts how the atoms share the space.", "Our own script averages the atoms' charges, and gives any maximum of the density on a bond between two like atoms of a non-metal or metalloid to those atoms.", "The values leave out spin–orbit coupling.", "The remaining notes are on the crystal's structure and ground state.", "Without spin–orbit coupling, the gap in r²SCAN+rVV10 of a compound of Pb, Bi or Po can be far wider than the real one, as it is in PbTe and Bi₂Te₃.", "With spin–orbit coupling a gap in r²SCAN+rVV10 is usually too narrow, so it needn't be nearer the real one than the gap without."], "values": {"mean_charges_e": {"Cs": 0.88, "Tl": 0.75, "Bi": 1.74, "Cl": -0.71}, "mean_basin_volumes_Å3": {"Cs": 39.5, "Tl": 30.4, "Bi": 20.1, "Cl": 35.5}}, "structure": {"cell": {"a": 7.528, "b": 8.262, "c": 13.513, "beta": 123.19}, "sites": [["Cs", "4e", 0.2242, 0.073, 0.7527], ["Tl", "2a", 0, 0, 0], ["Bi", "2d", 0.5, 0, 0.5], ["Cl", "4e", 0.1645, 0.1745, 0.4647], ["Cl", "4e", 0.29, 0.7166, 0.4627], ["Cl", "4e", 0.336, 0.0137, 0.265]], "relaxed_in": "r²SCAN+rVV10", "starting_structure": "a calculated one from the Alexandria database"}, "ground_state": {"method": "r²SCAN+rVV10", "program": "our DFT code", "energy_above_hull_meV_per_atom": 16, "magnetic_order": "none"}, "notes_on_the_results": {"notes": ["The basins leave out 3% of the cell, where the density is under 0.001 electrons per bohr³."]}, "run_times": {"this_property": ["Our DFT code, r²SCAN+rVV10 single point with Bader charges (20 atoms, 60 k-points): 18 s on 16 vCPUs (Intel Xeon)."]}}